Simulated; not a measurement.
{"series": "Co adatoms at steps of Re", "what_changes": "the step", "about": "These values are gathered from the members' own records, and the series may have further members that aren't given here. A pair of members is compared in the methods that have both. The methods disagree on it if two put it in opposite orders, each by more than any stated margin, and it's otherwise too close to tell if one is within that margin. Signs are counted likewise. A percentage is null where the mean size is within the margin. Agreement between methods doesn't show that they're right.", "quantities": [{"quantity": "barrier for hopping along the step's foot, in eV", "methods_and_checks": ["Plane-wave PAW in the DFT code. Sites and paths were searched on a learned potential that was corrected to each member's first method, and were converged in every semilocal one, while any hybrid's values are single points. The steps lie only four to six rows apart, and wider terraces weren't tried. That, the slab's thinness and its k-mesh can each move a small value by a large part of itself. A barrier for hopping is the highest saddle on the lowest route that was found from the adatom's lowest site to a copy of it, less that site's energy. Against 5 measured barriers along steps, r²SCAN+rVV10's median error is 35% (0.27 eV), and against 10 measured Ehrlich–Schwoebel barriers it is 0.15 eV (120% of their mean size), with 0.68 eV the worst. PBEsol's are 39% and 136%, and RPBE's 30% and 98%. Always guessing the median measured value would err by 18% and 0.05 eV (44%), so both miss our marks. It was noticed afterwards that one measured descent probably counts from a trap at the step's brink. Counted so, r²SCAN+rVV10's median error falls to 0.10 eV (85%), which still misses. Real steps have kinks, at which descent can be easier."], "members": [{"member": "a B step (with a triangular microfacet) of Re(0001)", "note": "Its own record lists a doubt.", "r²SCAN+rVV10": 0.361, "PBEsol": 0.405, "RPBE": 0.332}, {"member": "an A step (with a square microfacet) of Re(0001)", "note": "Its own record lists a doubt.", "r²SCAN+rVV10": 0.785, "PBEsol": 1.049, "RPBE": 0.905}], "agreement": {"margin": 0.02, "all methods": {"on_each_member's_sign": {"agree": 2, "disagree": 0}, "on_each_pair's_order": {"agree": 1, "disagree": 0}}, "PBEsol against r²SCAN+rVV10": {"on_each_member's_sign": {"agree": 2, "disagree": 0}, "on_each_pair's_order": {"agree": 1, "disagree": 0}, "mean_difference": 0.154, "mean_absolute_difference_as_percent_of_the_mean_size": 26.9, "mean_absolute_difference_in_changes_between_members_as_percent_of_their_mean_size": 51.9}, "RPBE against r²SCAN+rVV10": {"on_each_member's_sign": {"agree": 2, "disagree": 0}, "on_each_pair's_order": {"agree": 1, "disagree": 0}, "mean_difference": 0.0455, "mean_absolute_difference_as_percent_of_the_mean_size": 13.0, "mean_absolute_difference_in_changes_between_members_as_percent_of_their_mean_size": 35.1}}}, {"quantity": "Ehrlich–Schwoebel barrier, by a hop, in eV", "methods_and_checks": ["Plane-wave PAW in the DFT code. Sites and paths were searched on a learned potential that was corrected to each member's first method, and were converged in every semilocal one, while any hybrid's values are single points. The steps lie only four to six rows apart, and wider terraces weren't tried. That, the slab's thinness and its k-mesh can each move a small value by a large part of itself. An Ehrlich–Schwoebel barrier is the descent's saddle less that of the terrace's hop. Against 5 measured barriers along steps, r²SCAN+rVV10's median error is 35% (0.27 eV), and against 10 measured Ehrlich–Schwoebel barriers it is 0.15 eV (120% of their mean size), with 0.68 eV the worst. PBEsol's are 39% and 136%, and RPBE's 30% and 98%. Always guessing the median measured value would err by 18% and 0.05 eV (44%), so both miss our marks. It was noticed afterwards that one measured descent probably counts from a trap at the step's brink. Counted so, r²SCAN+rVV10's median error falls to 0.10 eV (85%), which still misses. Real steps have kinks, at which descent can be easier."], "members": [{"member": "a B step (with a triangular microfacet) of Re(0001)", "note": "Its own record lists a doubt.", "r²SCAN+rVV10": 0.459, "PBEsol": 0.443, "RPBE": 0.323}, {"member": "an A step (with a square microfacet) of Re(0001)", "note": "Its own record lists a doubt.", "r²SCAN+rVV10": 0.41, "PBEsol": 0.459, "RPBE": 0.333}], "agreement": {"margin": 0.02, "all methods": {"on_each_member's_sign": {"agree": 2, "disagree": 0}, "on_each_pair's_order": {"agree": 0, "disagree": 0, "too_close_to_tell": 1}}, "PBEsol against r²SCAN+rVV10": {"on_each_member's_sign": {"agree": 2, "disagree": 0}, "on_each_pair's_order": {"agree": 0, "disagree": 0, "too_close_to_tell": 1}, "mean_difference": 0.0165, "mean_absolute_difference_as_percent_of_the_mean_size": 7.5, "mean_absolute_difference_in_changes_between_members_as_percent_of_their_mean_size": 132.7}, "RPBE against r²SCAN+rVV10": {"on_each_member's_sign": {"agree": 2, "disagree": 0}, "on_each_pair's_order": {"agree": 0, "disagree": 0, "too_close_to_tell": 1}, "mean_difference": -0.106, "mean_absolute_difference_as_percent_of_the_mean_size": 24.5, "mean_absolute_difference_in_changes_between_members_as_percent_of_their_mean_size": 120.4}}}, {"quantity": "energy at the step's foot, from the terrace, in eV", "methods_and_checks": ["Plane-wave PAW in the DFT code. Sites and paths were searched on a learned potential that was corrected to each member's first method, and were converged in every semilocal one, while any hybrid's values are single points. The steps lie only four to six rows apart, and wider terraces weren't tried. That, the slab's thinness and its k-mesh can each move a small value by a large part of itself. It is negative where the step's foot binds the adatom more strongly than the terrace does. It wasn't checked against measurements."], "members": [{"member": "a B step (with a triangular microfacet) of Re(0001)", "note": "Its own record lists a doubt.", "r²SCAN+rVV10": -0.563, "PBEsol": -0.531, "RPBE": -0.386}, {"member": "an A step (with a square microfacet) of Re(0001)", "note": "Its own record lists a doubt.", "r²SCAN+rVV10": -0.901}]}, {"quantity": "adsorption energy at the step's foot, in eV", "methods_and_checks": ["Plane-wave PAW in the DFT code. Sites and paths were searched on a learned potential that was corrected to each member's first method, and were converged in every semilocal one, while any hybrid's values are single points. The steps lie only four to six rows apart, and wider terraces weren't tried. That, the slab's thinness and its k-mesh can each move a small value by a large part of itself. An adsorption energy is from the clean slab and the free atom, and is negative where the atom binds. Against 26 measured adsorption energies of metal atoms, nearly all on metals, r²SCAN+rVV10's median error is 26% (0.53 eV; always guessing the measured median gives 15%), and it binds too strongly in 21. That misses our mark of 10%."], "members": [{"member": "a B step (with a triangular microfacet) of Re(0001)", "note": "Its own record lists a doubt.", "r²SCAN+rVV10": -4.684, "PBEsol": -5.504, "RPBE": -4.117}, {"member": "an A step (with a square microfacet) of Re(0001)", "note": "Its own record lists a doubt.", "r²SCAN+rVV10": -5.113, "PBEsol": -6.068, "RPBE": -4.642}], "agreement": {"margin": 0.02, "all methods": {"on_each_member's_sign": {"agree": 2, "disagree": 0}, "on_each_pair's_order": {"agree": 1, "disagree": 0}}, "PBEsol against r²SCAN+rVV10": {"on_each_member's_sign": {"agree": 2, "disagree": 0}, "on_each_pair's_order": {"agree": 1, "disagree": 0}, "mean_difference": -0.887, "mean_absolute_difference_as_percent_of_the_mean_size": 18.1, "mean_absolute_difference_in_changes_between_members_as_percent_of_their_mean_size": 31.5}, "RPBE against r²SCAN+rVV10": {"on_each_member's_sign": {"agree": 2, "disagree": 0}, "on_each_pair's_order": {"agree": 1, "disagree": 0}, "mean_difference": 0.519, "mean_absolute_difference_as_percent_of_the_mean_size": 10.6, "mean_absolute_difference_in_changes_between_members_as_percent_of_their_mean_size": 22.4}}}]}